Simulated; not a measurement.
{"formula": "Mg4Au3Ga", "space_group": "P4/mmm", "property": "orbital make-up of the electronic states", "method": {"name": "r²SCAN, with Löwdin's projections of the states", "program": "our DFT code", "known_error": "In our tests on 61 crystals, our DFT code and VASP agreed within 0.05 eV on a centre and 1 point on a share nine times in ten, but another choice of orbitals often changes a share by 10 to 60% of itself, and typically moves a centre by 0.1 eV, or by 0.3 for an early metal's d and 0.7 for a metal's p."}, "notes": ["Our DFT code projects the states on free atoms' orbitals, made orthogonal by Löwdin's method, and our own script averages over energy, so counts and shares are approximate.", "A shell's centre is the mean energy of the middle 80% of its filled states, over all its element's atoms, and its marks are the means around their 10% and 90% points. Its count includes its share of the bonds, so a formally empty shell has one too.", "Energies are from the Fermi level, and states are counted down to −12 eV, or −17 for Ga 4s and Ga 4p. A shell may have gaps between its marks, so its centre is a mean and needn't be a level. Weight in a distant band can pull a mark far out, and the centre too.", "Densities of states are of both spins, and are converged to about 5%, except beside narrow peaks and in dips. Those at the Fermi level are averaged over about 0.1 eV, so beside a steep edge they take in its tail.", "These states are calculated without spin–orbit coupling, which would split Au 5d."], "caution": "Some of these results are doubtful; see the notes after them.", "values": {"filled_shells": {"Au 5d": {"electrons_per_atom": 9.8, "centre_eV": -5.13, "lower_mark_eV": -6.1, "upper_mark_eV": -4.0}, "Ga 4s": {"electrons_per_atom": 1.6, "centre_eV": -6.05, "lower_mark_eV": -9.0, "upper_mark_eV": -1.7}, "Ga 4p": {"electrons_per_atom": 2.9, "centre_eV": -3.02, "lower_mark_eV": -7.0, "upper_mark_eV": -0.6}}, "states_at_the_fermi_level_per_eV_per_atom": 0.29, "mean_states_per_eV_per_atom_in_ranges_from_the_fermi_level": {"−1.5 to 0 eV": 0.28, "−0.3 to 0 eV": 0.28, "0 to 0.3 eV": 0.29, "0 to 1.5 eV": 0.28}, "shares_at_the_fermi_level_percent": {"Ga 4p": 18, "Au 5d": 6, "Ga 4s": 4, "the rest": 72}, "states_at_the_fermi_level_per_eV_per_atom_of_its_element": {"Au 5d": 0.051, "Ga 4s": 0.095, "Ga 4p": 0.42}}, "structure": {"cell": {"a": 3.296, "c": 13.082}, "sites": [["Mg", "2g", 0, 0, 0.1232], ["Mg", "2g", 0, 0, 0.3674], ["Au", "1c", 0.5, 0.5, 0], ["Au", "2h", 0.5, 0.5, 0.2484], ["Ga", "1d", 0.5, 0.5, 0.5]], "relaxed_in": "r²SCAN", "starting_structure": "a calculated one from the Alexandria database"}, "ground_state": {"method": "r²SCAN", "program": "our DFT code", "energy_above_hull_meV_per_atom": 24, "magnetic_order": "none"}, "notes_on_the_results": {"notes": ["Within 1.5 eV of the Fermi level the density of states, per eV and atom and averaged over about 0.1 eV, is highest (0.31) at the upper end of that range. Within 1.5 eV of the Fermi level it is lowest (0.26) at the lower end of that range.", "The rest of the states lies in shells that aren't named, such as most elements' outer s, or in no orbital, as between the atoms. At the Fermi level it is so large that the named shells are a poor description. Most metals' empty p shells aren't projected on, so their neighbours' counts and shares take in part of that weight."]}, "run_times": {"this_property": ["Our DFT code, r²SCAN single point with density of states (8 atoms, 363 k-points, 2,000-point k-mesh for the density of states): 10 s on 16 vCPUs (AMD EPYC)."]}}